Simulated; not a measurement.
{"formula": "Ca2Mg2In2N", "space_group": "I4_1/amd", "property": "relaxed structure and formation energy", "method": {"name": "r²SCAN", "program": "dft", "known_error": "On alloys and other crystals with few anions or none in our tests, it missed measured formation enthalpies by 0.05 eV per atom and volumes by 1.5% on average. Its competing phases and elements may have used any of our builds. Put on one zero, their energies agreed within 0.13 meV per atom in nine of ten, but about one magnetic run in fifty ended in another state."}, "notes": ["A learned potential took the relaxation's first steps, and DFT finished it. No distortion of lower symmetry was looked for, except any that an order of spins or orbitals brings, so the crystal may be unstable against one.", "The hull is built from a list of measured and predicted phases of these elements, in the same method. Most of those were relaxed by a learned potential and then loosely by DFT, which in a few left the potential's cell as it was.", "The states at the Fermi level are averaged over about 0.1 eV.", "Our list of phases has no other structure of this formula, so none was compared."], "values": {"formation_energy_eV_per_atom": -0.628, "energy_above_hull_meV_per_atom": 42, "cohesive_energy_eV_per_atom": 3.08, "band_gap_eV": 0.0, "states_at_fermi_level_per_eV_per_atom": 0.21, "unenhanced_sommerfeld_coefficient_mJ_per_K2_per_mol_of_atoms": 0.5, "density_g_per_cm3": 4.12, "volume_Å3_per_atom": 21.44, "magnetic_order": "none", "dimensions_of_bonding": 3, "is_polar": false, "nearest_neighbours_Å": {"Mg–N": 2.11, "Ca–N": 2.44, "In–In": 3.0}, "neighbours": {"Ca": "2 N at 2.44 Å (178° apart), 4 Mg (2 at 3.20 and 2 at 3.24 Å) and 4 In (2 at 3.32 and 2 at 3.36 Å)", "Mg": "1 N at 2.11 Å, 6 In (2 at 3.11 and 4 at 3.45 Å), 4 Ca (2 at 3.20 and 2 at 3.24 Å) and 2 Mg at 3.22 Å", "In": "2 In at 3.00 Å, 6 Mg (2 at 3.11 and 4 at 3.45 Å) and 4 Ca (2 at 3.32 and 2 at 3.36 Å) [cuboctahedron]", "N": "2 Mg at 2.11 Å (180° apart) and 4 Ca at 2.44 Å [NMg₂Ca₄ octahedron]"}, "shortest_distances_of_other_pairs_Å": {"Ca–Ca": 3.45}, "lowest_mixture_of_other_formulas": [{"formula": "CaIn", "space_group": "I4/mmm", "share_of_atoms": 0.429, "formation_energy_eV_per_atom": -0.586, "structure_is_from": "the Materials Project"}, {"formula": "Mg3N2", "space_group": "Ia-3", "share_of_atoms": 0.357, "formation_energy_eV_per_atom": -0.922, "structure_is_from": "the Materials Project"}, {"formula": "CaMgIn", "space_group": "P-62m", "share_of_atoms": 0.214, "formation_energy_eV_per_atom": -0.419, "structure_is_from": "OQMD"}], "energy_above_that_mixture_meV_per_atom": 42}, "structure": {"origin_choice": 2, "cell": {"a": 4.876, "c": 25.252}, "sites": [["Ca", "8e", 0, 0.25, 0.1263], ["Mg", "8e", 0, 0.25, 0.7916], ["In", "8e", 0, 0.25, 0.2846], ["N", "4a", 0, 0.75, 0.125]], "relaxed_in": "r²SCAN", "before_relaxation": {"source": "a calculated one, made by putting other elements into a structure from the Materials Project or the Crystallography Open Database and relaxing it with the learned potential PET-OMat", "space_group": "I4_1/amd", "origin_choice": 2, "cell": {"a": 4.949, "c": 25.043}, "sites": [["Ca", "8e", 0, 0.25, 0.1264], ["Mg", "8e", 0, 0.25, 0.7906], ["In", "8e", 0, 0.25, 0.2857], ["N", "4a", 0, 0.75, 0.125]]}}, "notes_on_the_results": {"notes": ["The formation energy is relative to fcc Ca, hcp Mg, tetragonal In and N₂ molecules.", "No moments survive from a start with parallel spins."]}, "run_times": {"relaxation_and_ground_state": ["The learned potential PET-MAD, first guess at the structure, which DFT may not use (14 atoms): 17 s on 4 vCPUs (AMD EPYC).", "r²SCAN single point, 4 runs (14 atoms): from 10 s (100 k-points, light settings) to 20 s (288 k-points) on 4 vCPUs (AMD EPYC), summing to 64 s.", "r²SCAN relaxation, 2 runs (14 atoms): 12 s (128 k-points, 7 steps) and 15 s (288 k-points, 5 steps) on 16 vCPUs (AMD EPYC).", "r²SCAN single point with band energies (14 atoms, 144 k-points, bands at 91 k-points): 12 s on 16 vCPUs (AMD EPYC).", "Together these used 16 vCPU-minutes."]}}